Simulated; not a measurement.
{"formula": "YPS", "space_group": "Pnma", "property": "surface energy and band edges", "of": {"face": "(1 0 0)", "termination": "P, with YS at 1.03 Å beneath it as cut"}, "method": {"name": "r²SCAN on a slab, with HSE06 for the band edges that are marked so", "program": "dft", "known_error": "In our tests on ten faces, ionisation energies were on average 0.4 eV off in HSE06 and 0.8 in r²SCAN, and up to 1.1 and 1.7 too low (MgO), and seven faces' affinities 0.3 and 0.4 eV off on average, and up to 0.9 and 1.2; the surface energy is untested."}, "notes": ["The band edges given are the crystal's own.", "The surface stress is rough: in our test on one face of a metal, it went from 0.8 to 1.9 N/m with the mesh and the thickness.", "The cut breaks 9.0 Y–P (3.10 to 3.13 Å) and 9.0 Y–S (2.74 to 2.83 Å) bonds per nm², for the two new faces together.", "The slab is bare and stoichiometric. A learned potential (PET-OMat) chose its cut and starting positions, from which r²SCAN relaxed it, with its middle held. A reconstruction may have been missed."], "caution": "Some of these results are doubtful; see the notes after them.", "structure": {"cell": {"a": 5.378, "b": 5.335, "c": 16.744}, "sites": [["Y", "4c", 0.0124, 0.25, 0.147], ["Y", "4c", 0.4855, 0.25, 0.8619], ["P", "8d", 0.2043, 0.5386, 0.9972], ["S", "4c", 0.0089, 0.25, 0.3162], ["S", "4c", 0.4867, 0.25, 0.6888]], "relaxed_in": "r²SCAN", "starting_structure": "a calculated one from the Materials Project", "slab": {"atoms": 72, "thickness_A": 16.1, "surface_cell": {"a": 5.34, "b": 16.74, "gamma": 90.0}}}, "values": {"surface_energy_J_per_m2": 0.81, "ionisation_energy_eV": 4.43, "electron_affinity_eV": 3.92, "ionisation_energy_hse06_eV": 4.65, "electron_affinity_hse06_eV": 3.75, "work_function_eV": 3.73, "gap_at_face_eV": 0.0, "tensile_surface_stress_averaged_over_directions_N_per_m": 0.9, "outer_atoms_move_out_from_slab_middle_A": {"P": -0.06}}, "ground_state": {"method": "r²SCAN", "program": "dft", "energy_above_hull_meV_per_atom": 0, "magnetic_order": "none"}, "notes_on_the_results": {"notes": ["The face has states of its own at the Fermi level. Moments or a larger reconstruction could open a gap and lower the energy.", "In the slab's middle the Fermi level lies 0.2 eV above the crystal's gap. In a thick crystal, charge would pass between the face and the inside and bend the bands, so the ionisation energy and the affinity may be too high by about as much.", "HSE06 was run on a mesh that is coarse for a slab with no gap, so its band edges are less sure.", "The surface stress isn't converged with thickness: a thinner slab gives 0.6 N/m.", "The remaining notes are on the crystal's structure and ground state.", "At its size, the gap in r²SCAN is typically 20 to 40% too narrow, by our tests, and can be under half the real one."]}, "run_times": {"this_property": ["The learned potential PET-OMat, first guess at the structure, which DFT may not use (24 atoms): 8 s on 4 vCPUs (Intel Xeon).", "The learned potential PET-OMat, screening and relaxations of candidate slabs, 3 runs (at most 128 atoms): from 56 s (1 face) to 5.5 min (12 faces) on 16 vCPUs (AMD EPYC), summing to 8.7 min.", "r²SCAN relaxation in a fixed cell, 7 runs (cell with vacuum): from 19 s (24 atoms, 25 k-points, 5 steps) to 2.3 min (72 atoms, 21 k-points, 6 steps) on 16 vCPUs (AMD EPYC), summing to 7.3 min.", "r²SCAN single point, 3 runs (cell with vacuum): from 22 s (24 atoms, 9 k-points) to 50 s (24 atoms, 36 k-points) on 4 vCPUs (AMD EPYC), summing to 1.8 min.", "r²SCAN single point, 10 runs: from 10 s (24 atoms, 108 k-points) to 2.3 min (72 atoms, 44 k-points, cell with vacuum) on 16 vCPUs (AMD EPYC), summing to 6.8 min.", "r²SCAN single point with band energies, 3 runs (cell with vacuum): from 73 s (72 atoms, 12 k-points, bands at 18 k-points) to 3.8 min (72 atoms, 44 k-points, bands at 18 k-points) on 16 vCPUs (AMD EPYC), summing to 6.3 min.", "r²SCAN single point with band energies (24 atoms, 36 k-points, bands at 1 k-point): 21 s on 4 vCPUs (AMD EPYC).", "HSE06 single point with band energies (24 atoms, 36 k-points, bands at 3 k-points): 32 s on 32 vCPUs (AMD EPYC).", "HSE06 single point, 3 runs (cell with vacuum): from 2.2 min (24 atoms, 9 k-points) to 41 min (48 atoms, 8 k-points) on 16 vCPUs (AMD EPYC), summing to 54 min.", "Together these used 22 vCPU-hours.", "These runs were for 3 cuts of its faces together."]}}